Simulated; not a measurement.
{"formula": "Cu2HgSnSeS3", "space_group": "Cm", "property": "point defect", "of": {"defect": "Sn vacancy"}, "method": {"name": "HSE06 supercell at one k-point, with the atoms held where r²SCAN left them after a search in PBEsol, and corrected for its size", "program": "VASP 6.6.1, with our DFT code for the band gap and the permittivities, and pydefect 0.10.1 for the correction", "known_error": "This sort of defect wasn't checked systematically, but donors' levels deeper than 0.1 eV were 0.3 eV from measured ones on average, and anion vacancies' 0.5 eV; those tests had no host whose gap r²SCAN closes."}, "notes": ["Charges from +2 to −4 were calculated, in a supercell of 48 atoms whose images lie 10.5 Å apart. There, at one mean-value k-point, away from Γ, VASP relaxed 35 defect structures with PBEsol, and then, with r²SCAN, the best at each charge that the defect held. A relaxation stops, often at its first step in the second functional, once it is predicted to gain under 4 meV more in the first or 8 meV in the second, and that gain is counted. One that runs out of steps may have up to 50 meV left. The size correction (after Kumagai and Oba) uses a static permittivity of 14.2 to 17.0 by axis, from our DFT code's perturbation theory with r²SCAN. That functional gives this crystal next to no gap, so the permittivity is a rough one, from a coarse k-mesh that avoids the points of high symmetry.", "The remaining notes are on the crystal's structure and ground state.", "r²SCAN puts Cu's and Ag's filled d levels too high, so such a compound's gap is typically 0.6 to 1.1 eV too narrow, and can close."], "caution": "Some of these results are doubtful; see the notes after them.", "values": {"host_band_gap_eV": 0.62}, "structure": {"cell": {"a": 7.993, "b": 7.996, "c": 6.811, "beta": 125.59}, "sites": [["Cu", "4b", 0, 0.2354, 0], ["Hg", "2a", 0.4927, 0, 0.4815], ["Sn", "2a", 0.9855, 0, 0.4834], ["Se", "2a", 0.3779, 0, 0.7762], ["S", "2a", 0.8892, 0, 0.7654], ["S", "4b", 0.351, 0.2607, 0.2053]], "relaxed_in": "r²SCAN", "starting_structure": "a calculated one from the Open Quantum Materials Database"}, "ground_state": {"method": "r²SCAN", "program": "our DFT code", "energy_above_hull_meV_per_atom": 26, "magnetic_order": "none"}, "notes_on_the_results": {"notes": ["VASP then ran HSE06 on four of the defect's structures and on the perfect cell, with the atoms held. Those are the states that were stable in r²SCAN or might become so, and the hybrid hasn't tested any other charge. The valence-band top is the perfect cell's highest level, moved by r²SCAN's step from its k-point to the true top, and the gap of 0.6 eV is HSE06's by our DFT code. Spin–orbit coupling is left out, and may narrow that gap by up to a few tenths of an eV.", "As the Fermi level rises through the gap, the defect's charge goes from +2 to +1, then 0. (+2/+1) lies 0.13 eV above the valence-band top and 0.49 eV below the conduction-band bottom. (+1/0) lies 0.54 eV above the valence-band top and 0.08 eV below the conduction-band bottom. No negative state was found to be stable in the gap (though the crossing (0/−2) lies only 0.08 eV inside the conduction band).", "Counting from the valence-band top, the study from r²SCAN's energies, in the same gap, has (+2/+1) at 0.30 eV; (+1/−2) at 0.61 eV. Not all of that study's levels are settled.", "At a charge of 0, one Se atom nearby moves 3.0 Å, into the empty site, and then has 3 S at 2.39 to 2.68 Å. At a charge of +1, with one unpaired electron and 46% of the atoms' spin on one S and one Se, one Se atom nearby moves 2.8 Å, into the empty site, and then has 3 S at 2.32 to 2.66 Å. At a charge of +2, one Se atom nearby moves 2.6 Å, into the empty site, and then has 3 S at 2.27 to 2.59 Å.", "At a charge of −2 or above, the vacancy's holes can bond the anions around it in many ways. So further starting structures brought those anions together, or moved one towards the empty site. The most promising new structures, if any, were also relaxed in r²SCAN, and count where it finds them clearly lower. A still lower one isn't ruled out. That near the valence-band top, and at so high a charge, (+2/+1) may not lie in the gap at all, given the error of the correction for the cell's size. Not every starting structure settled in the search for a distortion that traps an electron at a charge of +2, so a lower state at a charge of +1 may have been missed.", "At a charge of 0, +1 and +2 it has in effect become Se on Sn's site beside a vacancy of Se. No barrier to that change was calculated, so a plain vacancy may persist, with other levels. Only the nearest neighbours are listed, so longer bonds may be left out.", "In r²SCAN the crystal's bands meet or nearly do, so its step to the valence-band top is rough."]}, "run_times": {"this_property": ["Our DFT code, r²SCAN single point (8 atoms, 60 k-points): 6 s on 4 vCPUs (AMD EPYC).", "Our DFT code, HSE06 single point with band energies, 2 runs (8 atoms, 80 k-points): 1.7 min (bands at 5 k-points) and 2.6 min (bands at 2 k-points) on 16 vCPUs (Intel Xeon).", "Our DFT code, HSE06 single point (8 atoms, 80 k-points): 80 s on 16 vCPUs (Intel Xeon).", "Our DFT code, r²SCAN single point with band energies (8 atoms, 5×5×5 k-mesh, bands at 4 k-points): 12 s on 4 vCPUs (AMD EPYC).", "Our DFT code, r²SCAN DFPT permittivity and Born charges with their ground state (8 atoms, 48 k-points): 3.1 min on 16 vCPUs (Intel Xeon).", "Our DFT code, r²SCAN DFPT Γ-point phonons with their ground state (8 atoms, 48 k-points): 11 min on 16 vCPUs (Intel Xeon).", "pydefect, finite-size charge corrections, 35 runs: 1 to 3 s each on 4 vCPUs, summing to 74 s.", "Its runs, timed or not, include those on the perfect crystal, and the semilocal search for the defect's structures."]}}